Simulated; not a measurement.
{"formula": "YCuOSe", "space_group": "P4/nmm", "property": "Seebeck coefficient against doping and temperature", "of": {"carriers": "holes"}, "method": {"name": "Boltzmann equation at a constant relaxation time, on HSE06's bands with spin–orbit coupling, as our own script fitted them to its levels and r²SCAN's", "program": "The DFT code and BoltzTraP2 26.3.1", "known_error": "In our only tests with gaps over 1 eV in r²SCAN, on three oxides and TiCoSb, whose gaps reach 2.2 eV, it fell short of all 14 measured coefficients, typically by a third. Our checks add no k-points between the lines that a note describes, so a value can occasionally be off by several times what they show, above all where many bands cross near an edge, as in a supercell."}, "notes": ["Each mass is that of one parabolic band with as many holes and the same conductivity or Seebeck coefficient.", "The values without an axis are for grains of all orientations side by side.", "While one sign of carrier conducts, the coefficient depends on how the relaxation time changes with energy, and not on its length. The second set of values has scattering in proportion to the density of states, which in doped crystals missed measurements by more, nearly always falling short, and sometimes had the wrong sign.", "The highest power factor is sought among the dopings of 10¹⁷ to 10²¹ per cm³ that give the coefficient the carriers' own sign, and leave the Fermi level within 0.5 eV of the gap.", "Doping only moves the Fermi level in the static crystal's bands, which is crude at 10²¹ per cm³. Phonon drag and polarons are left out, and whether the crystal can be so doped or so heated isn't calculated.", "The remaining notes are on the crystal's structure and ground state.", "r²SCAN puts Cu's and Ag's filled d levels too high, so such a compound's gap is typically 0.6 to 1.1 eV too narrow, and can close."], "values": {"net_doping_per_cm3": [1e+18, 1e+19, 1e+20, 1e+21], "seebeck_coefficient_microvolt_per_K": {"300 K": [509, 319, 167, 61], "600 K": [650, 452, 265, 110], "900 K": [715, 517, 323, 147]}, "seebeck_coefficient_with_scattering_by_density_of_states_microvolt_per_K": {"300 K": [401, 210, 70, 26], "600 K": [534, 338, 161, 59], "900 K": [617, 419, 231, 93]}, "seebeck_coefficient_by_axis_microvolt_per_K": {"a": {"300 K": [510, 320, 169, 63], "600 K": [653, 456, 269, 113], "900 K": [719, 521, 326, 149]}, "c": {"300 K": [502, 310, 148, 18], "600 K": [609, 412, 222, 56], "900 K": [668, 470, 275, 107]}}, "conductivity_over_relaxation_time_1e18_per_ohm_m_s": {"300 K": [0.037, 0.36, 3.3, 25], "600 K": [0.03, 0.3, 2.9, 23], "900 K": [0.026, 0.26, 2.5, 22]}, "conductivity_over_relaxation_time_by_axis_1e18_per_ohm_m_s": {"a": {"300 K": [0.05, 0.49, 4.4, 35], "600 K": [0.041, 0.41, 3.9, 33], "900 K": [0.036, 0.36, 3.5, 31]}, "c": {"300 K": [0.012, 0.12, 1.0, 4.7], "600 K": [0.0079, 0.078, 0.72, 3.8], "900 K": [0.0055, 0.054, 0.51, 3.3]}}, "fermi_level_below_the_valence_band_top_eV": {"300 K": [-0.08, -0.02, 0.06, 0.21], "600 K": [-0.24, -0.12, 0.01, 0.19], "900 K": [-0.43, -0.25, -0.06, 0.16]}, "conductivity_mass_in_electron_masses": {"300 K": [0.76, 0.78, 0.85, 1.1], "600 K": [0.95, 0.95, 0.99, 1.2], "900 K": [1.1, 1.1, 1.1, 1.3]}, "seebeck_mass_in_electron_masses": {"300 K": [1.1, 1.2, 1.5, 2.1], "600 K": [1.7, 1.7, 1.8, 2.0], "900 K": [1.9, 1.9, 1.9, 2.0]}, "highest_power_factor_over_relaxation_time_1e10_W_per_m_K2_s": {"300 K": 11, "600 K": 30, "900 K": 47}, "doping_at_that_power_factor_per_cm3": {"300 K": 3e+20, "600 K": 6e+20, "900 K": 9e+20}, "seebeck_coefficient_at_that_power_factor_microvolt_per_K": {"300 K": 105, "600 K": 140, "900 K": 158}, "gap_of_these_bands_eV": 2.34}, "structure": {"origin_choice": 2, "cell": {"a": 3.872, "c": 8.737}, "sites": [["Y", "2c", 0.25, 0.25, 0.3723], ["Cu", "2a", 0.75, 0.25, 0], ["O", "2b", 0.75, 0.25, 0.5], ["Se", "2c", 0.25, 0.25, 0.8185]], "relaxed_in": "r²SCAN", "starting_structure": "a calculated one from the Materials Cloud three-dimensional crystals database, as copied in the data set Massive Atomic Diversity"}, "ground_state": {"method": "r²SCAN", "program": "dft", "energy_above_hull_meV_per_atom": 13, "magnetic_order": "none"}, "notes_on_the_results": {"notes": ["The bands are r²SCAN's, corrected by a fit to HSE06's own levels at 41 k-points. Near the edges the fit misses a point that is left out of it by about 4 meV, on average.", "The bands have a gap of 2.34 eV, against a gap of 1.71 eV in r²SCAN with spin–orbit coupling.", "Within 0.3 eV of their top, the valence bands have maxima at Γ (one valley) and at Γ (one valley, 0.14 eV lower).", "The sums count the calculated bands' states within 1.2 eV of the band edges, with BoltzTraP2's limit on the Fermi function's argument (fd._FD_XMAX) set to 60. For the second set, our script finds the mean squared velocity at each energy in bins of 0.005 meV, on up to eight randomly shifted k-meshes.", "BoltzTraP2 interpolated the bands from 348 k-points that symmetry leaves distinct, and misses further points near the edges by about 1 meV. The crystal's lattice planes lie up to 8.7 Å apart, so each k-point near a band edge was put on a line of 12 across the zone, at right angles to those planes. As a check, the sums were repeated with lines of half as many, and with a Fourier series that is smoother from one line to the next, each time with other random shifts. That changes the given tables of Seebeck coefficients and conductivities by 1% or less, with a coefficient's size taken as at least 86 μV/K and at most 500."]}, "run_times": {"this_property": ["r²SCAN+SOC single point with band energies, 5 runs (8 atoms, 72 k-points): from 11 s (bands at 40 k-points) to 28 s (bands at 110 k-points) on 16 vCPUs, summing to 91 s.", "r²SCAN+SOC single point with band energies, 3 runs (8 atoms, 72 k-points): from 20 s (bands at 6 k-points) to 24 s (bands at 16 k-points) on 4 vCPUs (AMD EPYC), summing to 68 s.", "Gaussian-process model of a hybrid's correction to the bands, 3 runs: 1 s each on 4 vCPUs (Intel Xeon), summing to 3 s.", "HSE06+SOC single point with band energies, 2 runs (8 atoms, 36 k-points, light settings): 87 s (bands at 18 k-points) and 89 s (bands at 13 k-points) on 16 vCPUs (AMD EPYC).", "BoltzTraP2, band interpolation and Boltzmann transport, 3 runs (8 atoms, 6 bands): from 14 s (348 irreducible k-points) to 18 s (251 irreducible k-points) on 4 vCPUs (Intel Xeon), summing to 48 s.", "BoltzTraP2, band interpolation and search for valleys (8 atoms, 6 bands, 134 irreducible k-points): 3 s on 4 vCPUs (Intel Xeon).", "Together these used 79 vCPU-minutes."]}}